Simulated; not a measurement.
{"formula": "AgCu2NbSe4", "space_group": "P-42m", "property": "point defect", "of": {"defect": "Se vacancy"}, "method": {"name": "HSE06 supercell at one k-point, with the atoms held where r²SCAN+rVV10 left them after a search in PBEsol, and corrected for its size", "program": "VASP 6.6.1, with our DFT code for the band gap and the permittivities, and pydefect 0.10.1 for the correction", "known_error": "Seven anion vacancies' levels were 0.5 eV from measured ones on average."}, "notes": ["Charges from +2 to −2 were calculated, in a supercell of 48 atoms whose images lie 10.0 Å apart. There, at one mean-value k-point, away from Γ, VASP relaxed twelve defect structures with PBEsol, and then, with r²SCAN+rVV10, the best at each charge that the defect held. A relaxation stops, often at its first step in the second functional, once it is predicted to gain under 4 meV more in the first or 8 meV in the second, and that gain is counted. One that runs out of steps may have up to 50 meV left. The size correction (after Kumagai and Oba) uses a static permittivity of 6.4 to 7.2 by axis.", "Only the nearest neighbours are listed, so longer bonds may be left out.", "The remaining notes are on the crystal's structure and ground state.", "r²SCAN+rVV10 puts Cu's and Ag's filled d levels too high, so such a compound's gap is typically 0.6 to 1.1 eV too narrow, and can close."], "structure": {"cell": {"a": 5.649, "c": 6.034}, "sites": [["Ag", "1a", 0, 0, 0], ["Cu", "2f", 0.5, 0, 0.5], ["Nb", "1c", 0, 0, 0.5], ["Se", "4n", 0.2566, 0.2566, 0.274]], "relaxed_in": "r²SCAN+rVV10", "starting_structure": "a calculated one, made by putting other elements into a structure from the Materials Project or the Crystallography Open Database and relaxing it with the learned potential PET-OMat"}, "values": {"host_band_gap_eV": 2.02, "stable_charges": [1, 0, -1], "transition_levels": [{"charges": "+1/0", "above_valence_band_eV": 0.31, "below_conduction_band_eV": 1.71}, {"charges": "0/-1", "above_valence_band_eV": 1.86, "below_conduction_band_eV": 0.16}]}, "ground_state": {"method": "r²SCAN+rVV10", "program": "our DFT code", "energy_above_hull_meV_per_atom": 0, "magnetic_order": "none"}, "notes_on_the_results": {"notes": ["VASP then ran HSE06 on four of the defect's structures and on the perfect cell, with the atoms held. Those are the states that were stable in r²SCAN or might become so, and the hybrid hasn't tested any other charge. The valence-band top is the perfect cell's highest level, moved by r²SCAN's step from its k-point to the true top, and the gap of 2.0 eV is HSE06's by our DFT code.", "As the Fermi level rises through the gap, the defect's charge goes from +1 to 0, then −1. (+1/0) lies 0.31 eV above the valence-band top and 1.71 eV below the conduction-band bottom. (0/−1) lies 1.86 eV above the valence-band top and 0.16 eV below the conduction-band bottom.", "Counting from the valence-band top, the study from r²SCAN+rVV10's energies, in the same gap, has (+1/0) at 0.31 eV; (0/−1) at 1.75 eV.", "At a charge of +1, with one unpaired electron and 81% of the atoms' spin on one Nb, its 2 nearest Cu (at first 2.42 Å away) move about 0.35 Å outwards, its nearest Nb (at first 2.46 Å away) moves about 0.1 Å outwards, and its nearest Ag (at first 2.63 Å away) moves about 0.15 Å outwards. At a charge of 0, one Ag atom nearby moves 1.1 Å towards the site, and then has 1 Nb at 2.78 Å, 2 Cu at 2.90 to 2.99 Å and 3 Se at 2.94 to 3.09 Å. At a charge of −1, with one unpaired electron and 56% of the atoms' spin on one Nb, one Ag atom nearby moves 1.3 Å towards the site, and then has 1 Nb at 2.76 Å, 2 Cu at 2.82 to 2.84 Å and 3 Se at 3.07 to 3.20 Å."]}, "run_times": {"this_property": ["Our DFT code, r²SCAN single point, 2 runs (8 atoms): 7 s (48 k-points) and 19 s (192 k-points) on 4 vCPUs (AMD EPYC).", "Our DFT code, r²SCAN single point with band energies, 2 runs (8 atoms, 48 k-points): 14 s (bands at 20 k-points) and 38 s (bands at 41 k-points) on 4 vCPUs.", "Our DFT code, HSE06 single point with band energies (8 atoms, 5×5×5 k-mesh, bands at 7 k-points): 2.3 min on 16 vCPUs (Intel Xeon).", "Our DFT code, r²SCAN single point with band energies (8 atoms, 5×5×5 k-mesh, bands at 4 k-points): 8 s on 4 vCPUs (AMD EPYC).", "Our DFT code, r²SCAN DFPT Γ-point phonons, permittivity and Born charges with their ground state (8 atoms, 5×5×5 k-mesh, further k-points of its own for the field's response): 36 s on 16 vCPUs (Intel Xeon).", "pydefect, finite-size charge corrections, 16 runs: 1 to 3 s each on 4 vCPUs (AMD EPYC), summing to 32 s.", "Its runs, timed or not, include those on the perfect crystal, and the semilocal search for the defect's structures."]}}